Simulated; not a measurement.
{"formula": "FeBr2·4H2O", "space_group": "P2_1/c", "property": "lattice thermal conductivity", "of": {"temperature_K": 300}, "method": {"name": "the phonons' Boltzmann equation with three-phonon, four-phonon and isotope scattering but none by spins, and wave-like tunnelling between branches, on forces from r²SCAN+U+rVV10", "program": "The DFT code, phono3py 4.13 and FourPhonon 1.3, with our own scripts for the force constants", "known_error": "In our tests near 300 K, some in PBEsol, crystals that were too anharmonic for this method or had imaginary modes came out at 0.3 to 4 times the measured value."}, "notes": ["The crystal is taken as perfectly ordered, and any mixing of its elements on one kind of site, as in a solid solution, would usually lower the conductivity, and greatly if their masses differ widely.", "The forces are those of the ferromagnetic state that was calculated, at 0 K. Heat that the spins carry is left out, and so is their scattering of phonons. That scattering would lower the lattice's part, above all where the spins are disordered. In our test at 300 K, MnF₂, MnO and MnTe, and NiO and Fe₂O₃ with a U, came out at 0.7 to 1.4 times their measured conductivities, but Cr₂O₃ at 3.4 times.", "An element's sites are numbered in the order in which the structure lists them.", "Wavevectors q are in the reciprocal axes of the conventional cell.", "The remaining notes are on the crystal's structure and ground state.", "In our tests on oxides, the gap in r²SCAN with a U missed measured ones by 0.5 eV on average, and was about as often too wide as too narrow.", "r²SCAN+U+rVV10 can choose the wrong magnetic order, or give one to a crystal that really has none."], "caution": "Some of these results are doubtful; see the notes after them.", "values": {"conductivity_W_per_m_K": null}, "structure": {"cell": {"a": 6.114, "b": 6.973, "c": 8.609, "beta": 110.57}, "sites": [["Fe", "2a", 0, 0, 0], ["O", "4e", 0.0006, 0.0002, 0.246], ["O", "4e", 0.2351, 0.2263, 0.0582], ["H", "4e", 0.1076, 0.5681, 0.213], ["H", "4e", 0.1099, 0.5671, 0.8409], ["H", "4e", 0.3406, 0.2341, 0.9954], ["H", "4e", 0.3402, 0.2343, 0.1738], ["Br", "4e", 0.3405, 0.7373, 0.0848]], "relaxed_in": "r²SCAN+U+rVV10 (U = 2.5 eV on Fe)", "starting_structure": "a calculated one from the Materials Project"}, "ground_state": {"method": "r²SCAN+U+rVV10", "program": "dft", "energy_above_hull_meV_per_atom": 0, "magnetic_order": "ferromagnetic", "kind_of_order_is_decided_in_this_method": false}, "notes_on_the_results": {"notes": ["The conductivity isn't settled, since the calculation gives its phonons a mean width of 72.9% of their frequencies, counting none as over 100%, which is too wide for the method, whose limit is 8%. That width may be the method's error, since the crystal has stiff bonds, with phonons up to 3613 cm⁻¹, and where such bonds swing, as in a molecular ion, this method can overstate four-phonon scattering. Without four-phonon scattering, whose calculated rates are unsure once they are so high, the mean width would be 6.0%. The fitted force constants give no imaginary phonon.", "Much of the heat would pass by tunnelling between modes, which this method overestimates in a crystal of weakly bound layers, chains or molecules. The solution itself came to 1.91 W/(m K), as a mean over directions. That and the figures below may be far off, and count as no values. In our tests, crystals that were too anharmonic mostly came out at 0.4 to 0.9 times their measured conductivities, but CuI at 4 times. The force constants were fitted to the forces in 70 randomly displaced supercells, with Born charges found by perturbation theory with PBEsol+U, on the crystal as relaxed in that, with a U of 3.5 eV on Fe.", "By direction, the solution came to 2.23 W/(m K) along a, 0.90 along b and 2.64 along c. The lowest isn't settled, since much of it is tunnelling between modes, which this method overestimates across weakly bound layers or chains. The middle principal value, 2.19, may be too high, since 92% of it is tunnelling between modes, which this method overestimates across weakly bound chains or molecules.", "The heat capacity is 2.15 MJ/(m³ K). In displacements as large as classical thermal motion's, the cubic forces are 21% of the harmonic ones. The strongest bonds set that figure, which says little of a loosely held atom. Over all the modes, most of which carry little heat, the phonons' widths are on average 72.9% of their frequencies, and would be 6.0% without four-phonon scattering. Four-phonon collisions make 73% of the scattering of those that carry the heat.", "Half of the heat is carried by phonons below 31 cm⁻¹, and nine tenths below 51, in a spectrum that reaches 3613 and whose widest gap runs from 1649 to 3472. Half is carried by free paths of over 6.3 nm, in modes that hold 0.32% of the heat capacity. Half is carried by phonons that are faster than 2.0 km/s, and half by those that live longer than 2.4 ps. These medians follow whichever modes still carry the heat, so more scattering can raise them.", "By frequency, 22% of the heat is carried below 20 cm⁻¹, and from there, in steps of 10 cm⁻¹, the shares are 24, 37, 7, 3, 2 and 1%, with 4% above 80. By branch, counted from the lowest at each wavevector, the first 6 carry 26, 37, 28, 2, 1 and 1%, and the other 84 together 7%.", "These are the 8 modes with the largest shares of the heat on this mesh of 175 wavevectors, each with its number of equivalent wavevectors, its frequency, speed and lifetime, and their joint share: branch 3 at q = (1/7, 0, 0), ×2, 35 cm⁻¹, 4.1 km/s, 3.5 ps, 8.0%; branch 2 at q = (0, 0, 1/5), ×2, 18 cm⁻¹, 2.2 km/s, 9.3 ps, 6.5%; branch 2 at q = (0, 1/5, 1/5), ×4, 26 cm⁻¹, 2.0 km/s, 5.8 ps, 6.2%; branch 3 at q = (1/7, 1/5, 0), ×4, 39 cm⁻¹, 3.0 km/s, 2.4 ps, 5.8%; branch 1 at q = (0, 1/5, 1/5), ×4, 23 cm⁻¹, 1.8 km/s, 5.0 ps, 4.2%; branch 1 at q = (0, 0, 1/5), ×2, 16 cm⁻¹, 1.9 km/s, 7.8 ps, 3.8%; branch 2 at q = (1/7, 0, 0), ×2, 20 cm⁻¹, 2.3 km/s, 4.8 ps, 3.6%; branch 2 at q = (1/7, 0, −1/5), ×2, 19 cm⁻¹, 2.0 km/s, 5.5 ps, 3.1%. The modes nearest Γ also stand for the longer waves that the mesh misses, so their shares, and those of the lowest frequencies, depend on the mesh. The four-phonon rates are sampled at random, so the lifetime and share of a mode that is scattered mostly that way can be far off.", "It would be 41% higher without four-phonon scattering, the same with one isotope of each element, and the same by relaxation times. Tunnelling between modes gives 91% of it, or 1.7 W/(m K), which is left out of the shares of the heat above. Our own correction for the longest sound waves, which phono3py's mesh samples poorly, gives 2% of the conductivity. In grains of 100 nm, whose walls scatter every phonon, it is 1.90 W/(m K), or 99% as much. That includes 1.7 W/(m K) of tunnelling, which was calculated again with the walls' scattering added to the modes' widths. Of the heat in those grains, tunnelling aside, half is carried below 32 cm⁻¹ and nine tenths below 53, and the lowest three branches carry 89%. Tunnelling isn't calculated again for the mean values without four-phonon scattering and with one isotope of each element, but is held at 1.7 W/(m K).", "By the fitted force constants, the lowest optical mode at Γ is 54 cm⁻¹, moving the atoms mostly along b, with 69% of its kinetic energy on Br, 16% on Fe and 13% on O (12% on O2); and the lowest mode of the waves that double the cell, at q = (1/2, 0, 0), is 25 cm⁻¹, moving the atoms mostly along b, with 58% of its kinetic energy on Br, 21% on Fe and 19% on O. Under 40 cm⁻¹ the fit can be off by tens of cm⁻¹, and can hide a weak instability. A mode can be low because its atoms are heavy, so these shares needn't show which atom is held most loosely.", "At 300 K its phonons are strongly damped. Heat then also shifts their frequencies, which is left out, and can change the value by a third or more. The widths and the four-phonon share may be too high, and the conductivity too low, since the crystal has stiff bonds, with phonons up to 3613 cm⁻¹, and where such bonds swing, as in a molecular ion, this method can overstate four-phonon scattering. Hydrogen's zero-point motion is large, and its effect on the force constants is left out. In our test, r²SCAN gave LiH 1.5 times its measured conductivity, and NaH 3 times a pressed pellet's.", "A separate calculation of its harmonic spectrum, by frozen waves, found no imaginary mode at its own wavevectors.", "The remaining notes are on the crystal's structure and ground state.", "The magnetic order is undecided, since the lowest states are too close to rank with confidence.", "The gap depends on the order: in r²SCAN+U+rVV10 and on the same k-points, another state, with opposed spins and no net moment, has a gap that is 0.06 eV wider."]}, "run_times": {"this_property": ["Drawing of randomly displaced supercells: 3 s on 4 vCPUs (AMD EPYC).", "r²SCAN+U+rVV10 single point, 74 runs (spin-polarised): from 10 s (90 atoms, 4 k-points) to 2.4 min (150 atoms, 6 k-points) on 16 vCPUs, summing to 60 min.", "PBEsol+U single point, 2 runs (30 atoms, 24 k-points, spin-polarised): 16 to 17 s each on 4 vCPUs (Intel Xeon).", "PBEsol+U search for the lowest filling of the orbitals (30 atoms, 12 k-points, spin-polarised, light settings): 34 s on 4 vCPUs (Intel Xeon).", "PBEsol+U relaxation, 3 runs (30 atoms, spin-polarised): from 9 s (24 k-points, 2 steps) to 30 s (24 k-points, 10 steps) on 16 vCPUs (Intel Xeon), summing to 52 s.", "PBEsol+U single point with band energies, 2 runs (30 atoms, 120 k-points, spin-polarised): 19 s (bands at 11 k-points) and 33 s (bands at 75 k-points) on 16 vCPUs (Intel Xeon).", "PBEsol+U DFPT permittivity and Born charges with their ground state (30 atoms, 24 k-points, further k-points of its own for the field's response, spin-polarised): 98 s on 16 vCPUs (Intel Xeon).", "phono3py and FourPhonon, phonon Boltzmann transport with three-phonon scattering and randomly sampled four-phonon processes, after a fit of force constants to given forces (30 atoms, 175 three-phonon q-points): 6.7 min on 16 vCPUs (Intel Xeon).", "Together these used 19 vCPU-hours."]}}